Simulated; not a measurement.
{"formula": "Cs2RbTlF4", "space_group": "P2/m", "property": "refractive index and optical absorption", "method": {"name": "r²SCAN with spin–orbit coupling, by independent particles, with the shift that would give HSE06's gap without the coupling, and without excitons, local fields or phonons", "program": "dft", "known_error": "In our tests it missed 15 measured gaps of compounds of Tl, Pb or Bi by 0.4 eV on average, mostly too low, and eight refractive indices were 4% too high."}, "notes": ["Each transition is smeared by 0.1 eV, which limits how well an onset is placed.", "In our tests on five halides of Tl or Pb, HSE06's gap with the coupling was 0.4 to 1.0 eV narrower than the measured one.", "The remaining notes are on the crystal's structure and ground state.", "Without spin–orbit coupling, the gap in r²SCAN of a halide of Tl or Pb is typically about 10% too narrow.", "With spin–orbit coupling a gap in r²SCAN is usually too narrow, so it needn't be nearer the real one than the gap without."], "values": {"refractive_index_at_long_wavelengths": 1.63, "electronic_permittivity": 2.65, "refractive_index_at_589_nm": 1.65, "birefringence_at_long_wavelengths": 0.005, "birefringence_at_589_nm": 0.007, "abbe_number": 37, "onset_of_direct_absorption_at_1_per_μm_eV": 5.21, "onset_above_band_gap_eV": 0.15, "onset_of_direct_absorption_at_10_per_μm_eV": 5.37, "direct_absorption_at_589_nm_per_μm": 0, "efficiency_of_an_ideal_solar_cell_0.5_μm_thick_by_direct_absorption_percent": 0.0}, "structure": {"cell": {"a": 7.099, "b": 4.103, "c": 7.11, "beta": 109.38}, "sites": [["Cs", "1a", 0, 0, 0], ["Cs", "1e", 0.5, 0.5, 0], ["Rb", "1f", 0, 0.5, 0.5], ["Tl", "1g", 0.5, 0, 0.5], ["F", "2m", 0.245, 0, 0.7313], ["F", "2n", 0.2562, 0.5, 0.268]], "relaxed_in": "r²SCAN", "starting_structure": "a calculated one from the Alexandria database"}, "ground_state": {"method": "r²SCAN", "program": "dft", "energy_above_hull_meV_per_atom": 26, "magnetic_order": "none"}, "notes_on_the_results": {"notes": ["Every transition is moved up by 0.83 eV, which without the coupling would make the least direct gap 5.57 eV, as in HSE06. The coupling narrows r²SCAN's least direct gap by 0.37 eV, to 4.38 eV, which the shift makes 5.21 eV. It narrows r²SCAN's band gap by 0.22 eV, and the same change turns the 5.28 eV in HSE06 into 5.05 eV.", "The polarisations' onsets lie close together: their spread, from where one reaches 1 per μm to where all do, is 0.08 eV.", "Up to 12 eV, the mean ε₂, smoothed by 0.1 eV, has peaks of 2.0 at 5.9 eV, 2.7 at 7.1 eV, 1.4 at 9.3 eV and 1.4 at 10.2 eV.", "Without the coupling, by the same functional and shift, absorption would reach 1 per μm at 5.57 eV, which is 0.29 eV above its band gap of 5.28 eV; the spread between polarisations would be 0.23 eV; the index at 589 nm would be 1.64; the Abbe number would be 40.7; a film's efficiency would be 0.0%."]}, "run_times": {"this_property": ["r²SCAN single point (8 atoms, 54 k-points): 7 s on 4 vCPUs (Intel Xeon).", "HSE06 single point with band energies (8 atoms, 45 k-points, bands at 10 k-points): 11 s on 16 vCPUs (Intel Xeon).", "r²SCAN+SOC single point with band energies (8 atoms, 54 k-points, with a search for the band edges over many further k-points): 9 s on 16 vCPUs (Intel Xeon).", "r²SCAN+SOC single point with independent-particle optics (8 atoms, 96 k-points, 2,592-point k-mesh for the optics, 142 bands): 7.0 min on 16 vCPUs (Intel Xeon).", "r²SCAN single point with independent-particle optics (8 atoms, 96 k-points, 2,592-point k-mesh for the optics, 71 bands): 41 s on 16 vCPUs (Intel Xeon).", "r²SCAN single point with independent-particle optics (8 atoms, 96 k-points, 24-point k-mesh for the optics, 71 bands, k·p interpolation between the k-points): 32 s on 4 vCPUs (Intel Xeon).", "Together these used 2.2 vCPU-hours."]}}